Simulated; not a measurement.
{"material": "amorphous InGaZnO₄", "defect": "In in place of Ga", "method": "These results are calculated by density functional theory, in the hybrid HSE06 unless a key names another functional. The film is modelled by 6 periodic cells, with no surface, which were chosen from 8 for a low energy and a wide gap. First the learned potential PET-MAD-S 1.6 quenched them from the melt at about 60 K/ps, with springs to keep hot anions from pairing. r²SCAN then aged each by keeping whichever of over 100 local disturbances lowered it, and r²SCAN+rVV10 relaxed it to zero stress. Plain r²SCAN then relaxed its atoms once more. Each site is a random Ga atom of a cell. The film only relaxes about the defect, and isn't melted or annealed with it, so an impurity that was there during growth may be bonded otherwise. Our plane-wave PAW DFT code relaxed each charge at fixed volume and spin, first in r²SCAN (500 eV) from distorted starts and from the neighbouring charges' structures, and then in HSE06 (450 eV) from the best of those, at the k-point (¼, ¼, ¼), with Γ too for the band edges. Spin–orbit coupling and zero-point motion are left out. Charged cells have Kumagai and Oba's correction, and vertical levels that of Gake et al., both in our own code, with the film's dielectric constants from perturbation theory in r²SCAN, at Γ in one to three of its cells.", "known_error": "In our tests, mostly on vacancies, H and main-group guests in oxides and nitrides, a site's thermodynamic level in HSE06 moved by 0.05 eV in VASP at the same structures (root mean square), by 0.2 in a cell four times as large, and by 0.2 with 60% more starts, which moved a mean of six sites by 0.1. Most hardly moved, and a few by 1 eV or more. Those starts moved HSE06's vertical levels by 0.4 eV, and formation energies in both HSE06 and r²SCAN by 0.2, apart from two sites in Si₃N₄. Where we compared them, HSE06's gaps of such cells lay from about 1.5 eV under measured ones (SiO₂ and AlN) to about 1 over (Nb₂O₅), so whether a level near an edge is in a real film's gap isn't settled.", "check_against_measurements": "In HSE06, eleven vertical levels in amorphous oxides were 0.9 eV from measured absorption, photoemission and detrapping energies (root mean square), which misses our bar of 0.6, though an absorption also has the attraction that these leave out. The error in a change was 1.2 eV, against 2.1 for predicting none. HSE06's thermodynamic levels in two silicate glasses failed against redox potentials in melts: under 80% of pairs were in order, and changes were worse than predicting none. A melt compensates each charge and these cells don't, and the errors follow the defect's charge, by about 1 eV for each unit.", "definitions": "A level is the Fermi level at which two relaxed charges are equal in energy, whatever barrier lies between them. A vertical level keeps the atoms of its first charge, and has no attraction between electron and hole. Each method's edges are its own highest filled and lowest empty levels of the same cell with nothing added. They can be tail states, and they and the film's own traps can lie on the miscoordinated atoms that a fast quench leaves. U is the level at which a charge gains an electron less that at which it loses one. It is given only at sites where every carrier is on or beside the defect, and the spin on the In changes in both steps with no bond between anions made or broken, so its mean needn't be the difference of the mean levels. A carrier counts as spread if under about half of it lies in a sphere of 15 atoms' volume. So small a cell can't hold a shallow, hydrogen-like state. A state with no unpaired electron is spin-restricted. Each method has its own state of each charge, which is the lowest that it found, except that one with a spread carrier has to be 0.7 eV lower to count, and one with a carrier trapped elsewhere 0.5 eV. Charges that weren't tried can be lower, as the film itself can trap further carriers. A bond is any contact within 0.45 Å of the covalent radii's sum that no third atom bridges at over 80°. Formation energies have the Fermi level at the method's own valence edge, and exchange atoms with tetragonal In and α-Ga. They leave out what the glass itself gained, where undoing the defect shows a gain. If the In held all the change, its formal valence would be the charge plus 3.", "charges_tried": ["+1", "0", "−1", "−2"], "sites": 6, "levels": [{"charges": "+1/0", "above_valence_edge_in_hse06_ev": {"mean": 0.43, "standard_deviation": 0.23, "sites": 6}, "below_conduction_edge_in_hse06_ev": {"mean": 2.26, "standard_deviation": 0.33, "sites": 6}, "above_valence_edge_by_site_in_hse06_ev": [0.24, 0.65, 0.37, 0.35, 0.77, 0.22], "above_valence_edge_where_all_carriers_are_on_or_beside_the_defect_in_hse06_ev": {"mean": 0.29, "standard_deviation": 0.08, "sites": 4}, "above_valence_edge_in_r2scan_ev": {"mean": -0.16, "standard_deviation": 0.23, "sites": 6}, "notes_on_hse06": ["At 4 of the 6 sites the spin changes on the atoms beside the In, and hardly on the In itself.", "At 2 of the 6 sites a carrier lies mainly on the film's atoms beyond the defect's first neighbours at charge +1, in a trap that the film has anyway or that the defect made."]}, {"charges": "0/−1", "above_valence_edge_in_hse06_ev": null, "below_conduction_edge_in_hse06_ev": null, "above_valence_edge_by_site_in_hse06_ev": [null, null, null, null, null, null], "notes_on_hse06": ["At all 6 sites there is no value, as a carrier is spread over the cell at charge −1."]}, {"charges": "−1/−2", "above_valence_edge_in_hse06_ev": null, "below_conduction_edge_in_hse06_ev": null, "above_valence_edge_by_site_in_hse06_ev": [null, null, null, null, null, null], "notes_on_hse06": ["At 4 of the 6 sites there is no value, as a carrier is spread over the cell at charge −1 and −2.", "At 2 of the 6 sites there is no value, as a carrier is spread over the cell at charge −1."]}, {"charges": "0/−2", "above_valence_edge_in_hse06_ev": {"mean": 3.91, "standard_deviation": 0.02, "sites": 2}, "below_conduction_edge_in_hse06_ev": {"mean": -1.17, "standard_deviation": 0.03, "sites": 2}, "above_valence_edge_by_site_in_hse06_ev": [3.92, null, 3.9, null, null, null], "above_valence_edge_in_r2scan_ev": {"mean": 2.9, "sites": 1}, "notes_on_hse06": ["At 4 of the 6 sites there is no value, as a carrier is spread over the cell at charge −2.", "At 2 of the 6 sites it lies above the conduction edge, so charge −2 is at best metastable."]}], "vertical_levels": [{"from_charge": "+1", "to_charge": "0", "above_valence_edge_in_hse06_ev": {"mean": 1.69, "standard_deviation": 0.19, "sites": 4}, "below_conduction_edge_in_hse06_ev": {"mean": 1.07, "standard_deviation": 0.18, "sites": 4}, "above_valence_edge_by_site_in_hse06_ev": [1.83, null, 1.6, 1.85, null, 1.46], "notes_on_hse06": ["At 2 of the 6 sites there is no value, as a carrier lay away from the defect, the orbital nearest the gap wasn't the defect's, the changed state wasn't found on it, or a calculation failed. The mean leaves such sites out."]}, {"from_charge": "−2", "to_charge": "−1", "above_valence_edge_in_hse06_ev": {"mean": 2.04, "standard_deviation": 0.04, "sites": 2}, "below_conduction_edge_in_hse06_ev": {"mean": 0.69, "standard_deviation": 0.01, "sites": 2}, "above_valence_edge_by_site_in_hse06_ev": [2.07, null, 2.01, null, null, null], "notes_on_hse06": ["At 4 of the 6 sites there is no value, as a carrier lay away from the defect, the orbital nearest the gap wasn't the defect's, the changed state wasn't found on it, or a calculation failed. The mean leaves such sites out."]}], "states_in_hse06": [{"charge": "+1", "sites_by_where_its_carriers_lie": {"on or beside the defect": 4, "some trapped elsewhere in the film": 2}, "sites_where_it_is_the_lowest_of_the_charges_tried_somewhere_in_the_gap": 6, "sites_by_unpaired_electrons": {"1": 6}, "sites_by_element_with_most_spin": {"O": 6}, "the_guests_spin_and_bonds_are_of": "the 4 of these sites with no carrier elsewhere", "spin_on_the_added_In_where_the_state_has_unpaired_electrons": {"mean": -0.01, "standard_deviation": 0.0, "sites": 4}, "bonds_of_the_added_In": {"O": {"mean_number": 5.0, "mean_length_angstrom": 2.12}}, "formation_energy_in_r2scan_ev": {"mean": 1.4, "standard_deviation": 0.12, "sites": 6}}, {"charge": "0", "sites_where_it_is_the_lowest_of_the_charges_tried_somewhere_in_the_gap": 6, "sites_by_unpaired_electrons": {"0": 6}, "bonds_of_the_added_In": {"O": {"mean_number": 4.8, "mean_length_angstrom": 2.1}}, "formation_energy_in_r2scan_ev": {"mean": 1.24, "standard_deviation": 0.21, "sites": 6}}, {"charge": "−1", "sites_by_where_its_carriers_lie": {"some spread over the cell": 6}, "sites_where_it_is_the_lowest_of_the_charges_tried_somewhere_in_the_gap": 0}, {"charge": "−2", "sites_by_where_its_carriers_lie": {"some spread over the cell": 4, "on or beside the defect": 2}, "sites_where_it_is_the_lowest_of_the_charges_tried_somewhere_in_the_gap": 0, "sites_by_unpaired_electrons": {"0": 2}, "bonds_of_the_added_In": {"O": {"mean_number": 4.0, "mean_length_angstrom": 2.21}, "Ga": {"mean_number": 1.0, "mean_length_angstrom": 2.76}, "Zn": {"mean_number": 0.5, "mean_length_angstrom": 2.94}}, "formation_energy_in_r2scan_ev": {"mean": 6.76, "sites": 1}}], "film": {"cells": 6, "atoms_in_a_cell": {"Ga": 15, "In": 15, "O": 60, "Zn": 15}, "atoms_of_all_its_cells_by_number_of_bonds_in_r2scan": {"Ga": {"4": 48, "5": 37, "6": 5}, "In": {"5": 43, "6": 47}, "O": {"2": 1, "3": 147, "4": 210, "5": 2}, "Zn": {"3": 1, "4": 60, "5": 28, "6": 1}}, "density_in_r2scan_rvv10_g_per_cm3": 6.09, "static_dielectric_constant_in_r2scan": 12.78, "electronic_dielectric_constant_in_r2scan": 4.14, "gap_in_hse06_ev": 2.69, "gap_in_r2scan_ev": 1.5, "cells_found_to_trap_one_hole_stably_with_nothing_added_in_hse06": "6 of 6", "level_of_that_hole_above_valence_edge_in_hse06_ev": {"mean": 0.62, "standard_deviation": 0.11, "sites": 6}, "cells_found_to_trap_one_electron_stably_with_nothing_added_in_hse06": "0 of 6"}, "run_times": ["a batch of r²SCAN relaxations in our DFT code, 90 runs (105 atoms): 16 to 983 s each on 16 vCPUs (AMD EPYC, Intel Xeon).", "a batch of r²SCAN single points in our DFT code, 6 runs (105 atoms): 10 to 14 s each on 16 vCPUs (AMD EPYC).", "a batch of HSE06 relaxations in our DFT code, 40 runs (105 atoms): 71 to 3,020 s each on 16 vCPUs (AMD EPYC).", "a batch of HSE06 single points in our DFT code, 10 runs (105 atoms): 35 to 354 s each on 16 vCPUs (AMD EPYC)."]}